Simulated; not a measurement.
{"property": "capture of carriers at a defect's level", "host": "β-Ga₂O₃", "formula": "Ga2O3", "space_group": "C2/m", "defect": "Al on a site of Ga next to N on a site of O", "symbol": "Al_Ga–N_O", "level": "(0/-1)", "lies_on": "site 2 of Ga's 2 kinds (6 O at a mean 2.00 Å in the crystal) and site 3 of O's 3 kinds (3 Ga at a mean 1.87 Å in the crystal)", "method": "Every value is calculated by DFT, and not measured, in our plane-wave PAW DFT code. Each is under its method's name: the screened hybrid HSE06; DD-r²SCAN, which is r²SCAN with a share of 1/ε∞ = 0.265 of unscreened exact exchange; the middle-range hybrid HISS; or plain r²SCAN, whose gap is too narrow. The cell has 170 sites, on r²SCAN's lattice, with one mean-value k-point and smooth cutoffs centred on 510 eV (HSE06 and HISS) and 540 eV (DD-r²SCAN and r²SCAN). Each charge's start came from a search of many sites, shapes and spins in r²SCAN and HSE06, on an earlier build. HSE06 relaxed those starts. To find two states that a downhill path joins, one charge's structure is then given the other charge and relaxed. Each method relaxed both states at those spins, and followed each along the line through the minima, with closed shells kept unpolarised. Lower electronic states were searched for at both minima's structures, and not at the other points. The points take a looser SCF tolerance than the default, which moved a test's energy by under 0.2 meV. Where the carrier leaves its orbital on the defect, the difference of the two curves is extended as a straight line. Levels have Kumagai and Oba's correction (Phys. Rev. B 89, 195205), and count from that method's own band edges. The ions beyond the cell are added, as a second vibration that a point charge displaces, to the relaxation energies, Huang–Rhys factors, light, barriers and cross-sections. Cross-sections follow Alkauskas, Yan and Van de Walle (Phys. Rev. B 90, 075202), on each method's anharmonic curves. All take HSE06's electron–phonon coupling with the bands within 26 meV of the edge, uncorrected for the cell's charge, and a point charge's Sommerfeld factor at HSE06's harmonic mean mass. That analysis is by our own code. There is no spin–orbit coupling, dispersion term, vibrational entropy or narrowing of the gap by vibrations.", "lab_check": {"result": "This kind missed most of the marks that were set before it was compared with measurements. Only its levels passed. The figures are HSE06's, mostly for Si, Ge and GaN, and no gate oxide or silicon nitride was checked.", "levels": "Passed in HSE06 and DD-r²SCAN, and missed in the other two. 55 of 57 were found, and missed by 0.13 eV on average (10% of the gap), and by up to 0.67. DD-r²SCAN's missed by 0.13, HISS's by 0.18 and r²SCAN's by 0.28. Differences within a host missed by 0.14 eV, which is 90% of their mean size, though those over 0.2 eV had the right sign in 93% of pairs. The only three in oxides (Ga₂O₃ and ZnO) were all about 0.4 eV too shallow (34 to 71% of their depth). HSE06's gaps of GaN and AlN are 8% too narrow, and the other hybrids' 5 to 16% too wide. Oxides' gaps may be further off.", "relaxation_energies": "Missed. 20 were too large by 0.17 eV on average (53% of the measured mean), as an offset and not a factor, and the other hybrids' were larger still. In GaN about 0.07 eV of that comes from how the measured ones are defined. Changes within a host were good to 28%, and those over 0.1 eV had the right sign in 96% of pairs. Ten phonon energies were 37% too low, largely as they leave out the ions beyond the cell.", "light": "Missed. All 16 energies were too low, by 0.45 eV on average (17%; DD-r²SCAN's missed by 12% and HISS's by 11%) and by up to 1.3 in ZnO, though changes over 0.2 eV within a host all had the right sign. Ten widths in GaN were within 11% on average, but their order was unreliable.", "cross_sections": "Missed badly. 30 of 44 got a value. The 16 that release under three times their relaxation energy were off by a median factor of 10, and by up to 10⁵. The other 14 were off by a median factor of about 6,000, and by up to 10¹⁰ or more, nearly all too low, as were all 7 at attractive centres.", "barriers": "Missed. The cross-sections' own had a value for only 11, which missed by 0.02 eV on average, or as much as their size. Of the 16 classical barriers on the curves, 8 were under 0.1 eV, and the rest were 0.12 to 2.3 eV. So a high barrier or a small cross-section here doesn't show that the real capture is slow."}, "known_error": "A random sample, of 69 levels of 25 defects, was repeated in HSE06 in a cell about twice as large, at one k-point. In gaps over 2 eV the levels moved by 0.3% of the gap on average, the relaxation energies by 1.5% of their mean and the barriers by 5% of theirs. In narrower gaps those were 1.3%, 7% and 27%, the last mostly in a few cases. Cross-sections typically moved under twofold, but at worst by over 10⁵ (in Ge). By the later, fuller set of those repeats, about one in nine distances between the minima, and one in seven Huang–Rhys factors, moved by 10% or more. Searching 26 crossings in all coordinates changed their barriers by about 20% of their mean, and lowered 5 by over 0.1 eV. In a small cell, VASP's HSE06 repeated 172 sums of the two relaxation energies to 0.3% of their mean in the wider gaps, and to 0.5% in the narrower. In one more it ended in another electronic state, and was 55% higher. A barrier that rests on an extended curve is rough. Searching 61 defects again, with three times the random moves, found a lower state at 7 of their 183 stable charges (4%).", "definitions": "Q is the mass-weighted distance along the straight line from the higher charge's minimum (x = 0) to the lower's (x = 1). A charge's relaxation energy is its energy at the other's structure above its own minimum. Its phonon energy is from the cell's curvature along Q about that minimum, and its Huang–Rhys factor counts the phonons in its relaxation. A barrier on the curves is the least classical energy at which the two states meet, with the carrier at its band's edge. Tunnelling or a crossing off the line can make a real activation energy far lower, and a repulsive centre's field adds to it. Marcus's is (released − λ)²/4λ, for the mean relaxation energy λ, where the two are within twofold. A capture is inverted if it releases more than the final charge's relaxation energy. Light's energies are vertical ones, between the level and that band's edge. They're given where they lie in the gap and both charges keep the carrier on the defect, and don't show that it glows. A width is at half height, for a Gaussian. It takes one vibration along the line for all those in the cell, and so is narrower than they would give wherever soft and stiff ones both take part. A cross-section is for direct capture by many phonons alone, into one final structure, and is the coefficient over √(3kT/m), with the density-of-states mass. It leaves out capture through excited or hydrogen-like states, other vibrations, Auger capture and light, so a real one can be far larger. The carrier is taken to be in its band, though many oxides trap holes by themselves. A host's atom between the sites, with an empty site beside it, has sometimes just swung aside by about 1 Å, with its bonds whole. A small v is a vacancy.", "notes_with_values_in_HSE06_unless_they_name_another_method": ["In this host HSE06 traps a hole with no defect, about 0.24 eV from its band's edge. So a defect binds one only by as much as its level is deeper than that.", "Some of these results are doubtful; see the notes after them."], "band_gap_eV": {"HSE06": 4.21, "DD-r²SCAN": 5.54, "HISS": 5.39, "r²SCAN": 3.02}, "level_above_valence_band_eV": {"HSE06": 3.11, "DD-r²SCAN": 4.0, "HISS": 3.87, "r²SCAN": 2.3}, "distance_between_the_minima_u½Å": {"HSE06": 1.85, "DD-r²SCAN": 1.86, "HISS": 1.87, "r²SCAN": 1.8}, "longest_move_of_an_atom_Å": {"HSE06": 0.19, "DD-r²SCAN": 0.17, "HISS": 0.17, "r²SCAN": 0.19}, "part_of_each_relaxation_energy_from_ions_beyond_the_cell_eV": 0.3, "states": [{"charge": 0, "net_spin_μB": 1, "structure_in_HSE06": "One Al lies on a 6-fold site of Ga, with 5 O at 1.89 to 2.02 Å and 1 N at 1.94 Å. One N lies on a 3-fold site of O, with 2 Ga at 1.88 Å and 1 Al at 1.94 Å. Those two atoms are 1.94 Å apart.", "relaxation_energy_eV": {"HSE06": 1.1, "DD-r²SCAN": 1.16, "HISS": 1.19, "r²SCAN": 1.02}, "phonon_energy_meV": {"HSE06": 44, "DD-r²SCAN": 45, "HISS": 46, "r²SCAN": 43}, "Huang_Rhys_factor": {"HSE06": 22.0, "DD-r²SCAN": 23.0, "HISS": 23.0, "r²SCAN": 21.0}}, {"charge": -1, "net_spin_μB": 0, "structure_in_HSE06": "One Al lies on a 6-fold site of Ga, with 1 N at 1.83 Å and 5 O at 1.92 to 2.08 Å. One N lies on a 3-fold site of O, with 2 Ga at 1.80 Å and 1 Al at 1.83 Å. Those two atoms are 1.83 Å apart.", "relaxation_energy_eV": {"HSE06": 1.12, "DD-r²SCAN": 1.18, "HISS": 1.21, "r²SCAN": 1.02}, "phonon_energy_meV": {"HSE06": 46, "DD-r²SCAN": 48, "HISS": 48, "r²SCAN": 45}, "Huang_Rhys_factor": {"HSE06": 22.0, "DD-r²SCAN": 22.0, "HISS": 23.0, "r²SCAN": 20.0}}], "electron_capture": {"reaction": "Al_Ga–N_O(0) + e⁻ → Al_Ga–N_O(-1)", "centre": "neutral", "energy_released_eV": {"HSE06": 1.1, "DD-r²SCAN": 1.54, "HISS": 1.52, "r²SCAN": 0.72}, "barrier_on_the_curves_eV": {"HSE06": 0.0, "DD-r²SCAN": 0.03, "HISS": 0.02, "r²SCAN": 0.02}, "Marcus's_barrier_eV": {"HSE06": 0.0, "DD-r²SCAN": 0.03, "HISS": 0.02, "r²SCAN": 0.02}, "emitted_light_eV": {"DD-r²SCAN": 0.36, "HISS": 0.3}, "absorbed_light_that_frees_the_carrier_eV": {"HSE06": 2.2, "DD-r²SCAN": 2.71, "HISS": 2.71, "r²SCAN": 1.74}, "doubts_on_the_cross_section": "The coupling along the line is very weak, as it is where symmetry forbids it, so other vibrations, or a band just past the edge, may carry the capture.", "direct_multiphonon_cross_section_at_300_K_cm²": {"HSE06": 4.9e-17, "DD-r²SCAN": 2.8e-17, "HISS": 3.3e-17, "r²SCAN": 2e-17}, "its_range_among_the_hybrids_in_decades": 0.2, "in_HSE06": {"coupling_eV_per_u½Å": 0.0037, "coupling_taken_at": "Al_Ga–N_O(-1)", "Sommerfeld_factor_at_300_K": 1.0, "coefficient_at_300_K_cm³_per_s": 1.1e-09, "cross_section_cm²": {"150 K": 7.8e-17, "450 K": 3.5e-17}, "its_activation_energy_near_300_K_eV": -0.02}}, "hole_capture": {"reaction": "Al_Ga–N_O(-1) + h⁺ → Al_Ga–N_O(0)", "centre": "attractive", "energy_released_eV": {"HSE06": 3.11, "DD-r²SCAN": 4.0, "HISS": 3.87, "r²SCAN": 2.3}, "barrier_rests_on_an_extended_curve_in": "r²SCAN", "Marcus's_barrier_eV": {"HSE06": 0.9, "DD-r²SCAN": 1.7, "HISS": 1.48, "r²SCAN": 0.4}, "emitted_light_eV": {"HSE06": 2.01, "DD-r²SCAN": 2.83, "HISS": 2.68, "r²SCAN": 1.28}, "its_width_at_0_K_eV": {"HSE06": 0.57, "DD-r²SCAN": 0.59, "HISS": 0.6, "r²SCAN": 0.55}, "absorbed_light_that_frees_the_carrier_eV": {"DD-r²SCAN": 5.18, "HISS": 5.09}, "doubts_on_the_cross_section": "An attractive centre often captures much faster through its hydrogen-like states.", "direct_multiphonon_cross_section_at_300_K_cm²": {"HSE06": 2.7e-22, "DD-r²SCAN": "under 1e-24", "HISS": "under 1e-24", "r²SCAN": 5.8e-18}, "in_HSE06": {"coupling_eV_per_u½Å": 0.012, "coupling_taken_at": "Al_Ga–N_O(0)", "Sommerfeld_factor_at_300_K": 28.0, "coefficient_at_300_K_cm³_per_s": 1.6e-15, "cross_section_cm²": {"150 K": 6e-23, "450 K": 2.6e-21}, "its_activation_energy_near_300_K_eV": 0.11}}, "agreement_between_methods": {"the_level_lies": {"in the gap's upper half": "HSE06, DD-r²SCAN, HISS and r²SCAN"}, "the_lower_barrier_on_the_curves_is": {"the electron's": "HSE06, DD-r²SCAN, HISS and r²SCAN"}, "the_electron's_capture_is": {"not inverted": "HSE06 and r²SCAN", "inverted": "DD-r²SCAN and HISS"}, "the_hole's_capture_is": {"inverted": "HSE06, DD-r²SCAN, HISS and r²SCAN"}, "range_of_λ_among_the_hybrids_as_percent_of_its_mean": 8}, "atoms_in_HSE06": {"orbital_that_takes_the_carrier": "By Löwdin's projections at x = 0.5 and one k-point, which can make like atoms differ, it has 77% on N1 (mostly p), and 1% on the half of the atoms that is furthest from the defect.", "bonds_and_near_distances_that_change_most_Å_from_0_to_-1": ["Al1–N1 1.942 → 1.831", "Ga2–N1 1.881 → 1.802", "Ga1–N1 1.881 → 1.802", "O4–Al1 2.020 → 2.079", "O3–Al1 1.910 → 1.967", "O5–Al1 2.021 → 2.075"], "columns": "atom | place at x = 0, in Å from the defect's middle | move to x = 1, in Å | moments at x = 0 and 1, in μB | Bader charges likewise", "nearest_atoms": ["Al1 | 0.96 0.00 0.16 | -0.07 0.00 -0.04 | 0.02 0.00 | 2.58 2.57", "N1 | -0.96 0.00 -0.16 | 0.03 0.00 0.01 | 0.77 0.00 | -1.30 -1.85", "Ga1 | -2.00 -1.53 -0.49 | 0.07 0.07 0.02 | 0.03 0.00 | 1.91 1.87", "Ga2 | -2.00 1.53 -0.49 | 0.07 -0.07 0.01 | 0.03 0.00 | 1.91 1.87", "O1 | 1.25 1.47 -1.00 | 0.06 0.02 -0.01 | 0.01 0.00 | -1.44 -1.44", "O2 | 1.25 -1.47 -1.00 | 0.06 -0.02 -0.01 | 0.01 0.00 | -1.44 -1.44", "O3 | 2.76 0.00 0.79 | -0.03 0.00 0.01 | 0.00 0.00 | -1.44 -1.43", "O4 | 0.75 -1.48 1.52 | 0.01 -0.04 0.02 | 0.01 0.00 | -1.42 -1.41", "O5 | 0.75 1.48 1.52 | 0.01 0.03 0.01 | 0.01 0.00 | -1.42 -1.41", "O6 | -1.58 0.00 2.45 | -0.04 0.00 0.18 | 0.05 0.00 | -1.33 -1.34"]}, "curves_in_HSE06": {"columns": "x | Q in u½Å | the cell's energy in eV above its own minimum, of Al_Ga–N_O(0) | of Al_Ga–N_O(-1). Brackets mark a point that the curve leaves out, as one charge's electrons are changing their state there or before it, and a dash one that wasn't obtained.", "points": ["-1.83 | -3.39 | 2.596 | (5.173)", "-1.34 | -2.48 | 1.397 | (3.829)", "-0.87 | -1.61 | 0.598 | 2.646", "-0.42 | -0.77 | 0.138 | 1.609", "0.00 | 0.00 | 0.000 | 0.827", "0.25 | 0.46 | 0.050 | 0.472", "0.50 | 0.92 | 0.200 | 0.213", "0.75 | 1.38 | 0.451 | 0.054", "1.00 | 1.85 | 0.805 | 0.000", "1.40 | 2.59 | 1.599 | 0.145", "1.82 | 3.36 | 2.693 | 0.608", "2.23 | 4.12 | 4.052 | 1.410", "2.66 | 4.90 | (5.461) | 2.612"]}, "host_crystal": {"primitive_cell_Å": ["0.0000 3.0398 0.0000", "-1.3888 0.0000 5.6410", "6.1283 -1.5199 0.0022"], "supercell_matrix": [[-2, -2, -1], [-4, 1, 0], [1, -1, -2]], "nearest_image_Å": 12.6, "means_over_directions_in_r²SCAN": {"optical_permittivity": 3.78, "static_permittivity": 11.0, "mean_longitudinal_optical_phonon_meV": 80}, "masses_of_one_band_and_valley_in_HSE06": {"electron": {"density_of_states": 0.27, "harmonic_mean": 0.27}, "hole": {"density_of_states": 3.7, "harmonic_mean": 3.6}}}, "notes_on_the_results": {"notes_with_values_in_HSE06_unless_they_name_another_method": ["This Al_Ga–N_O(-1) lies 0.58 eV above the lowest that was found at that charge, which lies on site 2 of Ga's 2 kinds (6 O at a mean 2.00 Å in the crystal) and site 2 of O's 3 kinds (4 Ga at a mean 2.01 Å in the crystal). The level between the two charges' lowest states, which needs a change of site, is at 2.53 eV from the valence band's edge.", "In the search for starts this pair at 0 and -1 lay above its separated parts at every Fermi level, so there it isn't bound, and would last only while they can't move."]}, "run_times": ["HSE06 relaxation and search for lower electronic states in our DFT code, 4 runs (170 atoms): 21 to 39 s each on one H100.", "HSE06 in our DFT code: both charges' relaxations, the points of both curves, and the searches for lower electronic states (170 atoms): 211 s on one H100.", "HSE06 relaxation of the perfect supercell, and band edges in the primitive cell, in our DFT code (170 atoms): 19 s on one H200.", "HSE06 electron–phonon couplings with the band edges in our DFT code (170 atoms): 142 s on one H100.", "DD-r²SCAN in our DFT code: both charges' relaxations, the points of both curves, and the searches for lower electronic states (170 atoms): 277 s on one H100.", "DD-r²SCAN relaxation of the perfect supercell, and band edges in the primitive cell, in our DFT code (170 atoms): 17 s on one H200.", "HISS in our DFT code: both charges' relaxations, the points of both curves, and the searches for lower electronic states (170 atoms): 301 s on one H100.", "HISS relaxation of the perfect supercell, and band edges in the primitive cell, in our DFT code (170 atoms): 51 s on one H200.", "r²SCAN in our DFT code: both charges' relaxations, the points of both curves, and the searches for lower electronic states (170 atoms): 1,107 s on 32 vCPUs (AMD EPYC 9755).", "r²SCAN relaxation of the perfect supercell, and band edges in the primitive cell, in our DFT code (170 atoms): 20 s on 32 vCPUs (AMD EPYC)."]}